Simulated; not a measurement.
{"formula": "InWOF2", "space_group": "P4/mmm", "property": "band gap and magnetic moments under pressure", "method": {"name": "r²SCAN+U (U = 3 eV on W), from cells of slightly less and more volume with the shape and atoms relaxed, at 0 K", "program": "dft", "known_error": "In our tests of r²SCAN on nine mostly stiff crystals without moments, the gap's dE/d ln V was on average 1.0 eV from the measured one and its dE/dP 7 meV per GPa, though a soft crystal's error per GPa can be many times that, and those tests say nothing of a magnet's slopes."}, "notes": ["The slopes leave out spin–orbit coupling, which can change them.", "The remaining notes are on the crystal's structure and ground state.", "The gap in r²SCAN+U may be too narrow, but a U on Mo or W can also open a gap in a crystal that is really a metal.", "The magnetic orders were compared without spin–orbit coupling, which is strong on W, and can change which is lowest.", "r²SCAN+U can choose the wrong magnetic order, or give one to a crystal that really has none."], "caution": "Some of these results are doubtful; see the notes after them.", "values": {"gap_slope_with_pressure_meV_per_GPa": -8.6, "gap_slope_with_log_volume_eV": 0.97, "least_direct_gap_slope_with_log_volume_eV": 1.5, "log_moment_slope_with_log_volume": 0.23, "hydrostatic_bulk_modulus_GPa": 112}, "structure": {"cell": {"a": 4.263, "c": 4.13}, "sites": [["In", "1a", 0, 0, 0], ["W", "1d", 0.5, 0.5, 0.5], ["O", "1c", 0.5, 0.5, 0], ["F", "2e", 0, 0.5, 0.5]], "relaxed_in": "r²SCAN+U (U = 3 eV on W)", "starting_structure": "a calculated one from the Alexandria database"}, "ground_state": {"method": "r²SCAN+U", "program": "dft", "energy_above_hull_meV_per_atom": 460, "band_gap_eV": 0.47, "band_gap_with_spin_orbit_eV": 0.42, "magnetic_order": "antiferromagnetic"}, "notes_on_the_results": {"notes": ["With 2% less and more volume (steps of 0.02 in ln V), and the shape and atoms relaxed, in the same magnetic order, the pressure changes by +2.35 and −2.14 GPa, which is a bulk modulus of 112 GPa. Each 1% of volume changes a by 0.38% and c by 0.23%.", "The r²SCAN+U gap changes by −20 meV when squeezed and by +19 meV when stretched, so dE/d ln V is 0.97 eV and dE/dP is −8.6 meV per GPa.", "The least direct gap changes by −31 meV when squeezed and by +29 meV when stretched, so its dE/d ln V is 1.50 eV and its dE/dP is −13.3 meV per GPa.", "The integral of the spin density's size, which is 0.55 μB per atom, changes by −0.47% when squeezed and by +0.45% when stretched, so d ln m/d ln V is 0.23.", "A slope of under 1 eV in the volume is within the method's error, so even its sign is unsure.", "The remaining notes are on the crystal's structure and ground state.", "The lowest calculated mixture of competing phases rests on the fitted energy of W, with which that metal's compounds are usually off by 0.1 eV for each of its atoms, and seldom by over 0.3. Alloys and other metal-rich compounds of W are left out in r²SCAN+U, and one of them might lower the mixture."]}, "run_times": {"this_property": ["r²SCAN+U relaxation in a fixed cell, 5 runs (10 atoms, 7×7×7 k-mesh, spin-polarised, 1 step): 7 to 23 s each on 16 vCPUs (Intel Xeon), summing to 70 s.", "r²SCAN+U single point with band energies, 3 runs (10 atoms, 7×7×7 k-mesh, bands at 40 k-points, spin-polarised): 7 to 8 s each on 16 vCPUs (Intel Xeon), summing to 23 s.", "Together these used 25 vCPU-minutes."]}}